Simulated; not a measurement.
{"formula": "Ba2Bi", "space_group": "Pnma", "property": "magnetic ground state among collinear orders", "method": {"name": "r²SCAN+rVV10", "program": "dft", "known_error": "On metals with no moment on V to Ni or in an f shell in our tests, it told rightly whether a magnet has a net moment or is an antiferromagnet in 4 of 7, gave moments to 7 of 18 that have no magnetic order, and made weak magnets' moments several times too large. Its competing phases and elements may have used any of our builds. Put on one zero, their energies agreed within 0.13 meV per atom in nine of ten, but about one magnetic run in fifty ended in another state."}, "notes": ["The moments are spins alone, and a site's is that within a sphere whose radius is about 0.4 of its atom's shortest bond.", "A label such as Ba1 counts that element's sites, in the structure's order.", "The values with spin–orbit coupling rest on a further run, with no atom moved and the spins started along c. All the others leave it out.", "The polarisation is averaged over about 0.1 eV."], "caution": "Some of these results are doubtful; see the notes after them.", "values": {"magnetic_order": "ferromagnetic", "kind_of_order_is_decided_in_this_method": false, "net_moment_μB_per_formula_unit": 0.98, "magnetisation_T": 0.088, "site_moments_μB": {"Ba1": 0.15, "Ba2": 0.18}, "with_spin_orbit": {"sizes_of_spin_moments_μB": {"Ba": 0.16}, "net_spin_moment_μB_per_formula_unit": 0.97}, "without_it_on_the_same_k_points": {"sizes_of_spin_moments_μB": {"Ba": 0.16}, "net_spin_moment_μB_per_formula_unit": 0.98}, "list_of_orders": [{"order": "parallel spins", "energy_meV_per_magnetic_atom": 0}, {"order": "parallel spins (0.2 μB on only 1/4 of the Ba)", "energy_meV_per_magnetic_atom": 1.0}, {"order": "spins opposed in half of the Ba2–Ba2 pairs at 6.04 Å", "energy_meV_per_magnetic_atom": 1.1}, {"order": "no moments", "energy_meV_per_magnetic_atom": 93}]}, "structure": {"cell": {"a": 8.431, "b": 5.383, "c": 11.45}, "sites": [["Ba", "4c", 0.0607, 0.25, 0.1822], ["Ba", "4c", 0.1413, 0.25, 0.5609], ["Bi", "4c", 0.2177, 0.25, 0.8715]], "relaxed_in": "r²SCAN+rVV10", "starting_structure": "a calculated one from the Open Quantum Materials Database"}, "ground_state": {"method": "r²SCAN+rVV10", "program": "dft", "energy_above_hull_meV_per_atom": 26}, "notes_on_the_results": {"notes": ["By their coarse meshes of k-points, the list's energies can be several meV off.", "Another structure of this formula, one from the Materials Project in space group I4/mmm, lies 5 meV per atom below the crystal.", "The magnetic order is undecided, since the lowest states are too close to rank with confidence. One of them has opposed spins and no net moment, and the values are for another. DFT often gives a metal weak moments that the real one lacks, so this one's may not be real.", "No state is clearly lower than this one, of those found from 11 collinear starts. The list's distances and energies, per Ba, are from rougher runs with fewer k-points, on the structure relaxed from parallel spins. With the two compared states relaxed and with the full k-points, the best other state lies 0.9 meV per Ba higher. One rougher run, whose opposed spins are slight within the atomic spheres, ended 0.7 meV per Ba below parallel spins, and isn't counted among the other states.", "The majority spin has a gap of 0.21 eV, with the Fermi level within 0.05 eV of its lower edge.", "The ground state's bands, in r²SCAN+rVV10, touch or overlap only slightly, and that functional can close a real gap."]}}